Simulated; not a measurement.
{"formula": "Sr2CaIrO6", "space_group": "Fm-3m", "property": "refractive index and optical absorption", "method": {"name": "r²SCAN by independent particles, moved to HSE06's gap, without excitons, local fields, phonons or spin–orbit coupling", "program": "dft", "known_error": "We have no test on magnets, and in our tests on 54 other crystals with direct gaps over 1.2 eV, it missed the refractive index measured below the gap by 3% on average."}, "notes": ["Spin–orbit coupling, which is left out, may change the gap and this spectrum.", "The onsets share the error of HSE06's gap. In our one test on a magnet of a 4d or 5d metal HSE06's gap was about 2 eV wider than the measured one, and in 44 magnetic insulators of 3d metals it missed by 0.7 eV on average.", "The remaining notes are on the crystal's structure and ground state.", "The magnetic orders were compared without spin–orbit coupling, which is strong on Ir, and can change which is lowest.", "r²SCAN can choose the wrong magnetic order, or give one to a crystal that really has none."], "caution": "Some of these results are doubtful; see the notes after them.", "structure": {"cell": {"a": 8.22}, "sites": [["Sr", "8c", 0.25, 0.25, 0.25], ["Ca", "4a", 0, 0, 0], ["Ir", "4b", 0.5, 0.5, 0.5], ["O", "24e", 0.2678, 0, 0]], "relaxed_in": "r²SCAN", "starting_structure": "a calculated one from the Open Quantum Materials Database"}, "values": {"refractive_index_at_long_wavelengths": 2.35, "electronic_permittivity": 5.53, "refractive_index_at_589_nm": 2.89, "abbe_number": null, "onset_of_direct_absorption_at_1_per_μm_eV": 2.28, "onset_above_band_gap_eV": 0.77, "onset_of_direct_absorption_at_10_per_μm_eV": 2.38, "direct_absorption_at_589_nm_per_μm": 0.61, "efficiency_of_an_ideal_solar_cell_0.5_μm_thick_by_direct_absorption_percent": 14.0}, "ground_state": {"method": "r²SCAN", "program": "dft", "energy_above_hull_meV_per_atom": 49, "magnetic_order": "antiferromagnetic"}, "notes_on_the_results": {"notes": ["Every transition is moved up by 1.16 eV, which makes the least direct gap 1.77 eV, as in HSE06. The band gap in HSE06 is 1.51 eV, and without phonons nothing is absorbed between the two.", "The transition across r²SCAN's least direct gap is weak: its Kane energy 2|p|²/m is 0.03 eV, as a mean over polarisations. That is summed over the 2 transitions within about 0.03 eV of the lowest. The first transition at that point whose mean Kane energy is 1 eV or more lies 1.18 eV higher.", "Direct absorption that is under 1 per μm, but can still matter in a thick piece, begins at the least direct gap of 1.77 eV.", "The polarisations' onsets lie close together: their spread, from where one reaches 1 per μm to where all do, is 0.03 eV.", "Up to 9 eV, the mean ε₂, smoothed by 0.1 eV, has peaks of 11 at 2.5 eV, 8.4 at 3.9 eV, 1.4 at 5.5 eV and 6.5 at 7.9 eV.", "Light of 589 nm lies above the direct gap, so the index there is the real part of a complex one, which we haven't tested and which can change fast with the wavelength. The mean index rises by 0.0206 from 656 to 486 nm, for an Abbe number of 91.9, which doesn't count, since the crystal absorbs at or near those wavelengths.", "Sunlight (AM1.5G) offers 28.6 mA/cm² above the band gap of 1.51 eV, of which a film 500 nm thick on a mirror, with no reflection at its front, absorbs 12.7 by direct transitions. With only the radiative loss of a perfect absorber with that gap, a film's efficiency would be 14.0%. That is as uncertain as the absorption near the edge.", "The shift exceeds the gap that it corrects, so the strength of the absorption near the edge is uncertain. Where that absorption is strong, the index is uncertain too, even at long wavelengths. In a magnet one shift for all transitions is crude, and those within an ion's own shell, which colour many such crystals, are missing. Its magnetic order, with its orbitals, has less symmetry than the given structure, and so adds to any difference between polarisations. Domains, or warmth, would average that part out. If p, d or f levels of Ir form a band edge, spin–orbit coupling mixes them, which can brighten a weak or forbidden transition, though not one that parity forbids.", "The order of its spins splits polarisations that the given structure makes alike, so the spread of the onsets is unsure, and the birefringence may owe something to that order.", "HSE06 can hold up moments and open a false gap in a compound of a 4d or 5d metal that is really a metal, as many ruthenates and molybdates are.", "The remaining notes are on the crystal's structure and ground state.", "The crystal lies 49 meV per atom above another structure of this formula, one from the Materials Project in space group P2_1/c.", "Without a U, the gap in r²SCAN of a compound with moments on an open d shell can be several times too narrow."]}, "run_times": {"this_property": ["HSE06 single point with band energies (20 atoms, 32 k-points, bands at 3 k-points, spin-polarised): 19 s on 16 vCPUs (AMD EPYC).", "r²SCAN single point with independent-particle optics (20 atoms, 150 k-points, 75-point k-mesh for the optics, 183 bands, k·p interpolation between the k-points, spin-polarised): 33 s on 16 vCPUs (Intel Xeon).", "r²SCAN single point with independent-particle optics (20 atoms, 150 k-points, 1 k-point for the optics, 66 empty bands, spin-polarised): 14 s on 16 vCPUs (AMD EPYC).", "Together these used 18 vCPU-minutes."]}}